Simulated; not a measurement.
{"formula": "CsCdZnF6", "space_group": "Imma", "property": "magnetic ground state among collinear orders", "method": {"name": "r²SCAN", "program": "dft", "known_error": "On oxides and halides that come out as metals without a U in our tests, it told rightly whether a magnet has a net moment or is an antiferromagnet in 25 of 44, and gave moments to 32 of 38 that have no magnetic order. Its competing phases and elements may have used any of our builds. Put on one zero, their energies agreed within 0.13 meV per atom in nine of ten, but about one magnetic run in fifty ended in another state."}, "notes": ["The moments are spins alone, and a site's is that within a sphere whose radius is about 0.4 of its atom's shortest bond.", "A label such as F1 counts that element's sites, in the structure's order.", "Without a U, r²SCAN can turn an insulating oxide or halide with moments into a metal.", "r²SCAN can give a metal moments that are too large, or that the real one lacks, and can choose the wrong order."], "caution": "Some of these results are doubtful; see the notes after them.", "values": {"magnetic_order": "ferromagnetic", "kind_of_order_is_decided_in_this_method": true, "net_moment_μB_per_formula_unit": 1.0, "magnetisation_T": 0.076, "site_moments_μB": {"Cd": 0.07, "Zn": 0.25, "F1": 0.12, "F2": 0.09, "F3": 0.13}, "spin_polarisation_at_fermi_level_percent": -99, "whole_band_gap_of_the_insulating_spin_eV": 5.38, "list_of_orders": [{"order": "parallel spins", "energy_meV_per_magnetic_atom": 0}, {"order": "spins opposed in none of the Zn–Zn pairs at 3.81 Å and 1/4 at 6.47 Å", "energy_meV_per_magnetic_atom": 8.3}, {"order": "spins opposed in none of the Zn–Zn pairs at 3.81 Å and half at 6.47 Å", "energy_meV_per_magnetic_atom": 13.9}, {"order": "spins opposed in none of the Zn–Zn pairs at 3.81 Å and all at 6.47 Å", "energy_meV_per_magnetic_atom": 27}, {"order": "spins opposed in all of the Zn–Zn pairs at 3.81 Å and half at 6.47 Å", "energy_meV_per_magnetic_atom": 44}]}, "structure": {"cell": {"a": 7.63, "b": 7.676, "c": 10.411}, "sites": [["Cs", "4e", 0, 0.25, 0.601], ["Cd", "4a", 0, 0, 0], ["Zn", "4c", 0.25, 0.25, 0.25], ["F", "4e", 0, 0.25, 0.2834], ["F", "4e", 0, 0.25, 0.9033], ["F", "16j", 0.2257, 0.0721, 0.1205]], "relaxed_in": "r²SCAN", "starting_structure": "a calculated one from the Alexandria database"}, "ground_state": {"method": "r²SCAN", "program": "dft", "energy_above_hull_meV_per_atom": 22}, "notes_on_the_results": {"notes": ["By their coarse meshes of k-points, the list's energies can be several meV off.", "The polarisation is averaged over about 0.1 eV, and is negative since it favours the minority spin.", "The pairs that F bridges at over 140° are Zn–F–Zn at 3.81 Å (159°).", "This is the lowest state found from nine collinear starts. The list's distances and energies, per Zn, are from rougher runs with fewer k-points, on the structure relaxed from parallel spins. With the two compared states relaxed and with the full k-points, the best other state of short period (spins opposed in none of the pairs at 3.81 Å and half at 6.47 Å) lies 12.0 meV per Zn higher. An order that turns over less often, as with two layers up and two down, or unevenly, as with one spin in four, lies closer to parallel spins, at +7.1 meV per Zn with the full k-points, but isn't counted as the best other state. The list leaves out further states, from +34 up.", "It is a half-metal, with its gap in the majority spin."]}}